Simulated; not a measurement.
{"formula": "RbK3Ag2As2", "space_group": "Pm", "property": "band gap", "method": {"name": "HSE06, without phonons or spin–orbit coupling, but for the values that name the coupling", "program": "dft", "known_error": "In our tests on 80 compounds of Cu or Ag, HSE06 missed the measured gap by 0.35 eV on average, and was usually too narrow."}, "notes": ["Coordinates of k are in the reciprocal axes of the conventional cell."], "structure": {"cell": {"a": 6.308, "b": 5.987, "c": 6.486, "beta": 103.45}, "sites": [["Rb", "1a", 0, 0, 0], ["K", "1a", 0.3471, 0, 0.6624], ["K", "1b", 0.0704, 0.5, 0.3688], ["K", "1b", 0.7254, 0.5, 0.7066], ["Ag", "2c", 0.5382, 0.2505, 0.1858], ["As", "1a", 0.7883, 0, 0.451], ["As", "1b", 0.2848, 0.5, 0.9226]], "relaxed_in": "r²SCAN+rVV10", "starting_structure": "a calculated one from the Open Quantum Materials Database"}, "values": {"band_gap_eV": 1.79, "gap_type": "indirect", "valence_top_at": "zone-boundary point k = (0.5, 0, −0.5)", "conduction_bottom_at": "Γ", "least_direct_gap_eV": 1.89, "least_direct_gap_at": "Γ", "band_gap_with_spin_orbit_eV": 1.78}, "ground_state": {"method": "r²SCAN+rVV10", "program": "dft", "energy_above_hull_meV_per_atom": 4, "band_gap_eV": 1.44, "magnetic_order": "none"}, "notes_on_the_results": {"notes": ["The gap with spin–orbit coupling is HSE06's, less the 0.01 eV that the coupling takes from the gap in r²SCAN on this structure."]}, "run_times": {"this_property": ["HSE06 single point with band energies (8 atoms, 72 k-points, bands at 5 k-points): 21 s on 16 vCPUs (AMD EPYC).", "r²SCAN single point, 2 runs (8 atoms): 13 s (36 k-points) and 20 s (160 k-points) on 4 vCPUs.", "r²SCAN single point with band energies, 2 runs (8 atoms, 36 k-points): 16 s (bands at 10 k-points) and 47 s (bands at 111 k-points) on 4 vCPUs (Intel Xeon).", "r²SCAN+SOC single point with band energies (8 atoms, 36 k-points, with a search for the band edges over many further k-points): 50 s on 16 vCPUs (Intel Xeon).", "Together these used 25 vCPU-minutes.", "Of these, the runs added for a study of the band edges with spin–orbit coupling (methods run: r²SCAN, r²SCAN+SOC) used 20 vCPU-minutes.", "A calculation may also rest on runs that weren't added for it."]}}